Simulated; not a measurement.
{"formula": "Hf4MnN2", "space_group": "Cmcm", "property": "electric field gradients and quadrupole couplings", "method": {"name": "r²SCAN", "program": "dft", "known_error": "In our tests on 74 crystals, none a known magnet or with a U, 83 quadrupole couplings lay typically 10% from the measured ones, but small ones can be far off, and in four salts with nearly degenerate d orbitals Fe's Mössbauer splittings were mostly 1.6 to 3 times too large."}, "notes": ["The gradients are for atoms at rest. Vzz is the tensor's principal value of largest size. A coupling is the size of eQVzz/h, for the isotope's tabulated quadrupole moment Q (Stone, IAEA, INDC(NDS)-0833, 2021). A site's number counts its element's sites in the structure's order.", "Spin–orbit coupling is left out, which can move the gradients at and beside Hf. In our tests it moved some heavy elements' by next to nothing, and Bi's in Bi₂Se₃ by over half.", "The gradients are those of the magnetic state, whose order, uneven filling of the orbitals or slight distortion can give a site a gradient or an asymmetry that the structure's symmetry forbids. Where it makes a site's atoms differ, the largest is given. An NQR line leaves out the hyperfine field of that order, which would split it.", "The remaining notes are on the crystal's structure and ground state.", "r²SCAN can give a metal moments that are too large, or that the real one lacks, and can choose the wrong order."], "caution": "Some of these results are doubtful; see the notes after them.", "structure": {"cell": {"a": 3.259, "b": 11.016, "c": 11.483}, "sites": [["Hf", "4a", 0, 0, 0], ["Hf", "4c", 0, 0.4262, 0.25], ["Hf", "8f", 0, 0.268, 0.6119], ["Mn", "4c", 0, 0.1063, 0.25], ["N", "8f", 0, 0.3656, 0.0573]], "relaxed_in": "r²SCAN", "starting_structure": "a calculated one from the Alexandria database"}, "values": {"sites": {"Hf1": {"Vzz_1e21_V_per_m2": -3.48, "asymmetry": 0.42, "isotope": "177Hf", "quadrupole_coupling_size_MHz": 283, "highest_NQR_line_MHz": 59.6}, "Hf2": {"Vzz_1e21_V_per_m2": 12.0, "asymmetry": 0.49, "isotope": "177Hf", "quadrupole_coupling_size_MHz": 979, "highest_NQR_line_MHz": 205}, "Hf3": {"Vzz_1e21_V_per_m2": -8.65, "asymmetry": 0.72, "isotope": "177Hf", "quadrupole_coupling_size_MHz": 705, "highest_NQR_line_MHz": 143}, "Mn": {"Vzz_1e21_V_per_m2": 2.92, "asymmetry": 0.63, "Vzz_axis": "along a", "isotope": "55Mn", "quadrupole_coupling_size_MHz": 23.3, "highest_NQR_line_MHz": 6.55}, "N": {"Vzz_1e21_V_per_m2": 0.67, "asymmetry": 0.82, "isotope": "14N", "quadrupole_coupling_size_MHz": 0.332, "highest_NQR_line_MHz": 0.317}}}, "ground_state": {"method": "r²SCAN", "program": "dft", "energy_above_hull_meV_per_atom": 62, "magnetic_order": "antiferromagnetic"}, "notes_on_the_results": {"notes": ["By Löwdin's projections, Mn's d orbitals hold 5.77 electrons, and dxy + dx²−y² − (dxz + dyz)/2 − dz² is −0.10, with z along the axis of Vzz. These counts move charge from anions to cations, so they compare only between sites with like neighbours, and to about 0.03 electron. A positive imbalance makes Vzz more positive, but uneven p orbitals, which aren't counted, often outweigh it.", "At Hf1, Hf2, Hf3 and N, a coarser mesh of k-points may change the gradient by up to a quarter, or by 0.04 × 10²¹ V/m² where it is small.", "Where the asymmetry is near 1, Vzz's sign and axis say little."]}, "run_times": {"this_property": ["r²SCAN single point with electric field gradients, 2 runs (14 atoms, spin-polarised): 4.8 min (450 k-points) and 6.3 min (882 k-points) on 16 vCPUs (Intel Xeon).", "r²SCAN single point (14 atoms, 450 k-points, spin-polarised): 1.9 min on 16 vCPUs (AMD EPYC).", "Together these used 3.5 vCPU-hours."]}}